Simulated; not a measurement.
{"material": "amorphous Sb₂₈Ge₂₄Se₂₅Te₂₃", "family": "infrared chalcogenide glasses", "design": {"base": "Ge", "second": "Sb", "second_percent": 28, "third": "Te", "third_percent": 23, "fourth": "Se", "fourth_percent": 25}, "nominal_atomic_percent": {"Ge": 24.0, "Sb": 28.0, "Se": 25.0, "Te": 23.0}, "method": "One cell of this glass, which learned potentials quenched from the melt and DFT then relaxed. One cell's values scatter about the glass's. The melts were cooled under a load, which was chosen to bring six trial glasses near their measured densities. So fast a quench leaves more disorder than a real glass has, and the composition may really crystallise or unmix. VASP then calculated the cells in r²SCAN+rVV10 at one k-point, without spin. A learned potential proposes how the ions follow a strain or a field, and directions in which it slides are pinned. That can leave one cell's modulus a fifth too high. The moduli are Voigt's averages, an upper bound. Neighbours are counted within 0.4 Å of the sum of their covalent radii but not across four-membered rings, and their means are over the atoms. The mean bond length averages each kind of bond's median. The formation energy is from the elements' crystals and molecules, with no correction. The electrons' responses are plain r²SCAN's. The spectrum is of independent electrons on a finer mesh, with the empty bands raised by HSE06's shift. Tauc's line is fitted where α is 100,000 to 400,000 per cm. The index is at 1550 nm, from that spectrum alone. The index leaves out the defects' absorption, below the Tauc gap or under 0.25 eV in r²SCAN. A nearly gapless cell's index can be a fifth from the others'.", "check_against_measurements": {"summary": "Against measurements on chalcogenide films and glasses, this method's mean error, and its root-mean-square error in a change, were: density 3% low and 4% (32 cases, and 1 with no value); Young's modulus 14% low and 20% (32 cases); index 7% high and 11% (18 cases); dielectric constant κ 4% high and 24% (8 cases, and 2 with no value); Tauc gap 22% low and 29% (27 cases). Over amorphous materials of all sorts, they were 1% high and 2% for 50 bond lengths, and 1% high and 13% for 53 coordination numbers. Between like materials the Tauc gap did no better than predicting no change. There were too few cases to judge dielectric constant κ. No formation energy or thermal conductivity was compared.", "properties": {"density": {"bar": "met", "least_change_taken_as_resolved": "10%"}, "Young's modulus": {"bar": "missed, with an error in a change of 20%, against a bar of 13% and 44% for predicting no change", "least_change_taken_as_resolved": "22%"}, "refractive index": {"bar": "missed, with an error in a change of 11%, against a bar of 3.5% and 22% for predicting no change", "least_change_taken_as_resolved": "13%"}, "mean bond length": {"bar": "missed, with an error in a change of 2.7% among films, against a bar of 2% and 22% for predicting no change", "least_change_taken_as_resolved": "4%"}, "mean coordination number": {"bar": "missed, with an error in a change of 13% (15% among films), against a bar of 10% and 69% for predicting no change", "least_change_taken_as_resolved": "17%"}}, "failed": {"Tauc gap, between like materials": "an error in a change of 29%, against a bar of 9% and 24% for predicting no change"}}, "atoms_in_the_cell": {"Ge": 24, "Sb": 28, "Se": 25, "Te": 23}, "density_g_per_cm3": 5.405, "youngs_modulus_gpa": 26.949, "mean_coordination": 2.94, "mean_bond_length_angstrom": 2.674, "formation_energy_ev_per_atom": -0.034, "static_dielectric_constant": 30.07, "refractive_index": 4.567, "tauc_gap_ev": 0.521, "bulk_modulus_gpa": 21.597, "shear_modulus_gpa": 10.429, "electronic_dielectric_constant": 16.975, "hse06_gap_between_levels_at_gamma_ev": 0.755, "failures": [], "structure_from_the_learned_potential": {"cubic_cell_side_angstrom": 14.517, "positions_angstrom": {"Ge": [[11.632, 7.604, 5.5], [3.298, 0.559, 8.42], [1.383, 13.236, 1.263], [6.623, 12.059, 5.725], [5.204, 3.918, 5.087], [7.264, 4.405, 6.318], [6.898, 5.865, 8.286], [3.532, 12.6, 8.724], [3.13, 2.487, 5.056], [8.182, 2.647, 10.929], [4.674, 9.218, 0.802], [4.181, 6.932, 11.357], [7.592, 10.902, 13.857], [7.761, 6.208, 12.55], [12.865, 4.361, 6.084], [0.795, 9.721, 14.42], [11.163, 3.886, 13.901], [5.409, 9.128, 8.698], [9.451, 13.268, 1.294], [8.574, 8.607, 13.105], [13.993, 4.718, 11.343], [3.285, 9.932, 2.741], [1.585, 1.166, 6.665], [1.021, 10.555, 9.317]], "Sb": [[6.344, 3.698, 2.726], [13.035, 12.26, 6.68], [8.712, 5.231, 10.212], [11.294, 0.886, 7.564], [2.828, 5.914, 1.741], [7.715, 1.033, 8.769], [5.726, 14.21, 3.112], [1.804, 2.933, 13.718], [12.986, 5.885, 13.544], [1.072, 13.696, 12.216], [0.85, 5.177, 6.53], [10.259, 12.923, 6.204], [12.117, 10.539, 2.712], [14.339, 10.744, 4.585], [3.177, 8.106, 7.63], [11.508, 4.674, 8.377], [8.392, 13.247, 12.648], [13.075, 2.581, 9.959], [11.752, 9.973, 12.885], [7.969, 1.475, 3.535], [12.806, 10.353, 8.823], [9.912, 13.424, 10.152], [12.795, 0.258, 0.918], [8.625, 1.292, 0.736], [1.603, 7.906, 3.475], [6.827, 7.926, 4.082], [5.797, 1.945, 12.222], [13.856, 14.392, 8.531]], "Se": [[2.898, 13.82, 14.051], [12.16, 5.68, 4.201], [1.534, 4.089, 4.21], [5.856, 8.741, 10.98], [1.167, 3.143, 8.135], [0.426, 0.593, 2.388], [1.782, 8.325, 9.799], [10.415, 9.252, 4.317], [10.79, 12.698, 13.94], [6.113, 0.875, 0.062], [5.556, 5.443, 12.843], [14.147, 8.875, 12.4], [2.668, 12.234, 3.0], [14.19, 1.53, 13.157], [6.499, 7.821, 1.404], [8.851, 2.778, 6.972], [8.115, 11.321, 1.692], [10.389, 7.054, 7.381], [5.271, 14.081, 5.702], [9.957, 9.049, 11.167], [5.201, 11.004, 13.865], [1.824, 4.7, 11.782], [14.013, 12.115, 0.398], [2.669, 11.697, 10.811], [2.086, 11.329, 7.257]], "Te": [[13.884, 8.213, 1.73], [4.289, 5.656, 8.681], [8.413, 5.315, 4.095], [11.515, 2.77, 1.74], [4.498, 6.457, 4.801], [11.286, 13.496, 3.19], [9.569, 11.24, 8.439], [5.952, 13.922, 11.01], [13.511, 6.403, 9.388], [3.717, 1.627, 2.628], [12.68, 1.897, 5.273], [10.721, 2.044, 11.839], [2.248, 1.232, 10.733], [2.941, 7.712, 14.015], [4.803, 10.075, 4.875], [8.775, 4.756, 0.009], [12.637, 12.757, 10.708], [10.542, 8.241, 0.284], [5.238, 2.383, 8.634], [0.248, 4.619, 0.938], [13.909, 8.591, 6.422], [5.992, 11.681, 8.41], [7.481, 8.253, 7.419]]}}, "structure_relaxed_by_dft": {"cubic_cell_side_angstrom": 14.567, "positions_angstrom": {"Ge": [[11.548, 7.673, 5.383], [3.939, 0.495, 8.669], [1.339, 13.266, 1.222], [6.474, 11.966, 5.815], [5.253, 3.84, 5.119], [7.295, 4.331, 6.471], [7.05, 5.923, 8.366], [3.044, 12.571, 8.674], [3.1, 2.466, 5.062], [8.297, 2.736, 10.972], [4.638, 9.237, 0.815], [4.236, 6.852, 11.485], [7.584, 10.855, 14.018], [7.779, 6.223, 12.624], [12.856, 4.491, 6.061], [0.836, 9.847, 14.334], [11.275, 3.952, 14.002], [5.322, 9.138, 8.8], [9.425, 13.194, 1.411], [8.561, 8.624, 13.153], [13.973, 4.867, 11.321], [3.223, 9.973, 2.724], [2.048, 1.36, 7.118], [0.836, 10.321, 9.573]], "Sb": [[6.432, 3.737, 2.726], [13.149, 12.324, 6.618], [8.866, 5.309, 10.317], [11.828, 0.956, 7.616], [2.796, 5.877, 1.785], [8.004, 1.149, 8.761], [5.756, 14.245, 3.137], [1.946, 2.938, 13.476], [13.102, 5.945, 13.659], [1.078, 13.758, 12.199], [0.838, 5.282, 6.405], [10.419, 13.261, 6.248], [12.137, 10.542, 2.636], [14.355, 10.71, 4.547], [3.084, 8.091, 7.746], [11.458, 4.72, 8.387], [8.377, 13.2, 12.795], [13.009, 2.663, 10.101], [11.737, 10.055, 12.897], [8.026, 1.485, 3.41], [12.658, 10.511, 8.901], [10.005, 13.479, 10.363], [12.791, 0.311, 0.861], [8.563, 1.115, 0.579], [1.543, 7.917, 3.457], [6.724, 7.907, 4.174], [5.78, 2.053, 12.11], [14.506, 14.351, 8.154]], "Se": [[2.884, 13.867, 14.081], [12.209, 5.782, 4.094], [1.445, 3.976, 4.19], [5.82, 8.774, 11.094], [1.319, 3.433, 8.172], [0.337, 0.518, 2.396], [1.771, 8.132, 9.991], [10.352, 9.33, 4.187], [10.765, 12.611, 14.086], [6.017, 1.292, 0.028], [5.626, 5.31, 12.929], [14.181, 8.964, 12.368], [2.584, 12.276, 3.004], [14.326, 1.55, 13.197], [6.442, 7.838, 1.46], [9.049, 2.758, 6.886], [8.132, 11.214, 1.824], [10.313, 7.06, 7.24], [5.259, 14.089, 5.7], [9.85, 9.248, 11.194], [5.197, 11.06, 13.984], [1.787, 4.868, 11.706], [14.035, 12.138, 0.315], [2.518, 11.583, 10.908], [1.919, 10.774, 7.354]], "Te": [[13.998, 8.287, 1.619], [4.464, 5.661, 8.881], [8.384, 5.328, 4.165], [11.569, 2.781, 1.769], [4.435, 6.367, 4.849], [11.428, 13.54, 3.174], [9.601, 11.513, 8.389], [6.12, 14.006, 11.011], [13.411, 6.536, 9.375], [3.654, 1.523, 2.674], [12.818, 2.036, 5.197], [10.861, 2.113, 11.986], [2.244, 1.276, 10.659], [2.928, 7.683, 14.099], [4.607, 10.032, 4.945], [8.854, 4.775, 0.013], [12.682, 12.668, 10.843], [10.596, 8.126, 0.18], [5.644, 2.717, 8.758], [0.373, 4.512, 0.832], [13.761, 8.652, 6.386], [5.649, 11.717, 8.455], [7.442, 8.367, 7.501]]}}, "run_times": ["melt and quench on a learned NEP in LAMMPS, and an anneal on PET-MAD-S 1.6, 6 runs (100 atoms): 946 to 1,264 s each on 4 vCPUs (AMD EPYC).", "r²SCAN+rVV10 relaxation in VASP, 6 runs (100 atoms): 499 to 1,232 s each on 16 vCPUs (AMD EPYC, Intel Xeon).", "r²SCAN response to a field in VASP, 4 runs (100 atoms): 2,032 to 4,271 s each on 16 vCPUs (AMD EPYC, Intel Xeon).", "r²SCAN+rVV10 force constants in VASP, 4 runs (100 atoms): 454 to 694 s each on 16 vCPUs (AMD EPYC, Intel Xeon).", "r²SCAN+rVV10 elastic constants in VASP, 6 runs (100 atoms): 675 to 1,322 s each on 16 vCPUs (AMD EPYC).", "HSE06 levels in VASP, 4 runs (100 atoms): 169 to 213 s each on 16 vCPUs (AMD EPYC, Intel Xeon).", "r²SCAN optical spectrum in VASP, 4 runs (100 atoms): 631 to 835 s each on 16 vCPUs (AMD EPYC)."]}